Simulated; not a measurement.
{"series": "Fluorite oxides with 2 Li on cation sites and 3 anion vacancies, in a cell of 32 formula units, stress-free", "what_changes": "the host", "about": "These values are gathered from the members' own records, and the series may have further members that aren't given here. A pair of members is compared in the methods that have both. The methods disagree on it if two put it in opposite orders, each by more than any stated margin, and it's otherwise too close to tell if one is within that margin. Signs are counted likewise. A percentage is null where the mean size is within the margin. Agreement between methods doesn't show that they're right.", "quantities": [{"quantity": "the monoclinic (P2₁/c) phase's energy over the polar phase's, in meV per formula unit", "methods_and_checks": ["DFT, from structures that the learned potential PET-MAD proposed. Each semilocal functional has its own relaxations, and any other method is a single point on those of r²SCAN+rVV10. The nearest checks against measurements follow, for r²SCAN+rVV10. The tetragonal phase's energy over the monoclinic's at 0 K, against the heats of that change in hot HfO2 and ZrO2: 28% too high on 2 values (mark 30%); the change is 98% off. This missed our marks. Whether the dopants with which one lab found a high remanent polarisation (Y, La, Sr, Ba, Nd, Sm and Er) favour polar over monoclinic HfO2, at 6.25%, more than those with a low one (Al, Ga, In, Mg, Co and Ni): 42 of 42 pairs go the right way. This met our marks. The order within either group wasn't tested. Which way HfO2's phases move with more Y, Sr, Ba, Mg or Ce, against experiment: 5 of 6 go the right way. This met our marks. The wrong one is Mg's."], "members": [{"member": "Hf0.5Zr0.5O2", "note": "The polar phase isn't kept in LDA. Its own record lists a doubt. The cell that is listed as the polar phase is strongly distorted, and lies 28% of the way to the tetragonal phase.", "r²SCAN": -45.0, "PBEsol": -45.3, "HSE06": -56.2}, {"member": "HfO2", "r²SCAN": -55.2, "PBEsol": -53.9, "LDA": -43.3, "HSE06": -62.9}, {"member": "ZrO2", "note": "No value, as the polar phase distorted past our own limits for counting it as that phase, or changed its variant."}]}, {"quantity": "the tetragonal (P4₂/nmc) phase's energy over the polar phase's, in meV per formula unit", "methods_and_checks": ["DFT, from structures that the learned potential PET-MAD proposed. Each semilocal functional has its own relaxations, and any other method is a single point on those of r²SCAN+rVV10. The nearest checks against measurements follow, for r²SCAN+rVV10. The tetragonal phase's energy over the monoclinic's at 0 K, against the heats of that change in hot HfO2 and ZrO2: 28% too high on 2 values (mark 30%); the change is 98% off. This missed our marks. Whether the dopants with which one lab found a high remanent polarisation (Y, La, Sr, Ba, Nd, Sm and Er) favour polar over monoclinic HfO2, at 6.25%, more than those with a low one (Al, Ga, In, Mg, Co and Ni): 42 of 42 pairs go the right way. This met our marks. The order within either group wasn't tested. Which way HfO2's phases move with more Y, Sr, Ba, Mg or Ce, against experiment: 5 of 6 go the right way. This met our marks. The wrong one is Mg's."], "members": [{"member": "Hf0.5Zr0.5O2", "note": "The polar phase isn't kept in LDA. In r²SCAN+rVV10 the tetragonal cell is nearer to the cubic phase than to the tetragonal one. Its own record lists a doubt. The cell that is listed as the polar phase is strongly distorted, and lies 28% of the way to the tetragonal phase. The cell that is listed as tetragonal is so only on average. It has distorted with the cell's own period, and only 48% of the Hf and Zr that could have eight bonds keep them. An undistorted tetragonal phase would lie higher.", "r²SCAN": -28.1, "PBEsol": -30.6, "HSE06": -30.9}, {"member": "HfO2", "note": "Its own record lists a doubt. The cell that is listed as tetragonal is so only on average. It has distorted with the cell's own period, and only 48% of the Hf and Zr that could have eight bonds keep them. An undistorted tetragonal phase would lie higher.", "r²SCAN": -28.7, "PBEsol": -32.2, "LDA": -38.9, "HSE06": -33.5}, {"member": "ZrO2", "note": "No value, as the polar phase distorted past our own limits for counting it as that phase, or changed its variant."}]}, {"quantity": "the polar phase's gap, in eV", "methods_and_checks": ["DFT, from structures that the learned potential PET-MAD proposed. Each semilocal functional has its own relaxations, and any other method is a single point on those of r²SCAN+rVV10. The gap counts a defect's level. The nearest checks against measurements follow. The HSE06 gap, against a film of Hf0.5Zr0.5O2: 6% too high on 1 value (mark 10%). This met our marks."], "members": [{"member": "Hf0.5Zr0.5O2", "note": "The polar phase isn't kept in LDA. Its own record lists a doubt. The cell that is listed as the polar phase is strongly distorted, and lies 28% of the way to the tetragonal phase.", "r²SCAN+rVV10": 4.36, "r²SCAN": 4.39, "PBEsol": 3.87, "HSE06": 5.51}, {"member": "HfO2", "r²SCAN+rVV10": 4.47, "r²SCAN": 4.53, "PBEsol": 4.03, "LDA": 3.99, "HSE06": 5.67}, {"member": "ZrO2", "note": "No value, as the polar phase distorted past our own limits for counting it as that phase, or changed its variant."}], "agreement": {"margin": 0.03, "all methods": {"on_each_member's_sign": {"agree": 2, "disagree": 0}, "on_each_pair's_order": {"agree": 1, "disagree": 0}}, "r²SCAN against r²SCAN+rVV10": {"on_each_member's_sign": {"agree": 2, "disagree": 0}, "on_each_pair's_order": {"agree": 1, "disagree": 0}, "mean_difference": 0.045, "mean_absolute_difference_as_percent_of_the_mean_size": 1.0, "mean_absolute_difference_in_changes_between_members_as_percent_of_their_mean_size": 27.3}, "PBEsol against r²SCAN+rVV10": {"on_each_member's_sign": {"agree": 2, "disagree": 0}, "on_each_pair's_order": {"agree": 1, "disagree": 0}, "mean_difference": -0.465, "mean_absolute_difference_as_percent_of_the_mean_size": 10.5, "mean_absolute_difference_in_changes_between_members_as_percent_of_their_mean_size": 45.5}, "HSE06 against r²SCAN+rVV10": {"on_each_member's_sign": {"agree": 2, "disagree": 0}, "on_each_pair's_order": {"agree": 1, "disagree": 0}, "mean_difference": 1.17, "mean_absolute_difference_as_percent_of_the_mean_size": 26.6, "mean_absolute_difference_in_changes_between_members_as_percent_of_their_mean_size": 45.5}}}, {"quantity": "the barrier to uniform reversal by the tetragonal structure, in meV per formula unit", "methods_and_checks": ["DFT, from structures that the learned potential PET-MAD proposed. Each semilocal functional has its own relaxations, and any other method is a single point on those of r²SCAN+rVV10. A barrier is its top over the starting state, so it leaves out the larger climb from any lower structure on the way. Barriers have no measured values. The nearest checks against measurements follow, for r²SCAN+rVV10. The steepest slope of a uniform reversal's energy against its polarisation, on the route where it's least, against the coercive fields along c of (111) HfO2 films with Ce, Y or Zr: 7.7 times as large on 5 values (mark 50%). This missed our marks. Films switch by nuclei and moving walls."], "members": [{"member": "Hf0.5Zr0.5O2", "note": "The polar phase isn't kept in LDA. Its own record lists a doubt. The cell that is listed as the polar phase is strongly distorted, and lies 28% of the way to the tetragonal phase.", "r²SCAN": 16.0, "PBEsol": 15.2, "HSE06": 13.2}, {"member": "HfO2", "r²SCAN+rVV10": 24.5, "r²SCAN": 22.3, "PBEsol": 21.6, "LDA": 22.6, "HSE06": 19.8}, {"member": "ZrO2", "note": "No value, as the polar phase distorted past our own limits for counting it as that phase, or changed its variant."}]}, {"quantity": "the barrier to uniform reversal across the cation planes, in meV per formula unit", "methods_and_checks": ["DFT, from structures that the learned potential PET-MAD proposed. Each semilocal functional has its own relaxations, and any other method is a single point on those of r²SCAN+rVV10. A barrier is its top over the starting state, so it leaves out the larger climb from any lower structure on the way. Barriers have no measured values. The nearest checks against measurements follow, for r²SCAN+rVV10. The steepest slope of a uniform reversal's energy against its polarisation, on the route where it's least, against the coercive fields along c of (111) HfO2 films with Ce, Y or Zr: 7.7 times as large on 5 values (mark 50%). This missed our marks. Films switch by nuclei and moving walls."], "members": [{"member": "Hf0.5Zr0.5O2", "note": "The polar phase isn't kept in LDA. Its own record lists a doubt. The cell that is listed as the polar phase is strongly distorted, and lies 28% of the way to the tetragonal phase.", "r²SCAN": 174.1, "PBEsol": 163.5, "HSE06": 187.0}, {"member": "HfO2", "r²SCAN+rVV10": 175.9, "r²SCAN": 182.0, "PBEsol": 170.3, "LDA": 172.5, "HSE06": 194.7}, {"member": "ZrO2", "note": "No value, as the polar phase distorted past our own limits for counting it as that phase, or changed its variant."}]}, {"quantity": "the barrier on the lowest free path found, in meV per formula unit", "methods_and_checks": ["DFT, from structures that the learned potential PET-MAD proposed. Each semilocal functional has its own relaxations, and any other method is a single point on those of r²SCAN+rVV10. A barrier is its top over the starting state, so it leaves out the larger climb from any lower structure on the way. On a free path the rows of atoms needn't reverse in step, so its barrier depends on the cell's size. The main method is r²SCAN+rVV10. The other methods have only the saddle that is highest in the main one. Barriers have no measured values. The nearest checks against measurements follow, for r²SCAN+rVV10. The steepest slope of a uniform reversal's energy against its polarisation, on the route where it's least, against the coercive fields along c of (111) HfO2 films with Ce, Y or Zr: 7.7 times as large on 5 values (mark 50%). This missed our marks. Films switch by nuclei and moving walls."], "members": [{"member": "Hf0.5Zr0.5O2", "note": "The polar phase isn't kept in LDA. Not every route had a reversed state to search towards. Its own record lists a doubt. The cell that is listed as the polar phase is strongly distorted, and lies 28% of the way to the tetragonal phase.", "r²SCAN": 11.4, "PBEsol": 11.6, "HSE06": 10.2}, {"member": "HfO2", "note": "Not every route had a reversed state to search towards.", "r²SCAN+rVV10": 15.2, "r²SCAN": 14.0, "PBEsol": 13.4, "LDA": 13.6, "HSE06": 11.1}, {"member": "ZrO2", "note": "No value, as the polar phase distorted past our own limits for counting it as that phase, or changed its variant."}]}, {"quantity": "the polarisation that reverses by the tetragonal structure, in μC/cm²", "methods_and_checks": ["DFT, from structures that the learned potential PET-MAD proposed. Each semilocal functional has its own relaxations, and any other method is a single point on those of r²SCAN+rVV10. The nearest checks against measurements follow, for r²SCAN+rVV10. The polarisation by the tetragonal route, against spontaneous ones inferred from Y-doped HfO2 films: 12% off on 3 values (mark 20%). This met our marks. That polarisation, against √3 times the remanent one of (111) HfO2 films with Ce, Y or Zr: 2.1 times as large on 5 values (mark 20%); the changes are 46% off; 2 of 2 go the right way. This missed our marks. A remanent value counts only the part of a film that is polar and switches."], "members": [{"member": "Hf0.5Zr0.5O2", "note": "The polar phase isn't kept in LDA. Its own record lists a doubt. The cell that is listed as the polar phase is strongly distorted, and lies 28% of the way to the tetragonal phase.", "r²SCAN": 36.9, "PBEsol": 38.9}, {"member": "HfO2", "r²SCAN+rVV10": 40.1, "r²SCAN": 39.3, "PBEsol": 40.6, "LDA": 41.8}, {"member": "ZrO2", "note": "No value, as the polar phase distorted past our own limits for counting it as that phase, or changed its variant."}]}, {"quantity": "the polarisation that reverses across the cation planes, in μC/cm²", "methods_and_checks": ["DFT, from structures that the learned potential PET-MAD proposed. Each semilocal functional has its own relaxations, and any other method is a single point on those of r²SCAN+rVV10. The nearest checks against measurements follow, for r²SCAN+rVV10. The polarisation by the tetragonal route, against spontaneous ones inferred from Y-doped HfO2 films: 12% off on 3 values (mark 20%). This met our marks. That polarisation, against √3 times the remanent one of (111) HfO2 films with Ce, Y or Zr: 2.1 times as large on 5 values (mark 20%); the changes are 46% off; 2 of 2 go the right way. This missed our marks. A remanent value counts only the part of a film that is polar and switches."], "members": [{"member": "Hf0.5Zr0.5O2", "note": "The polar phase isn't kept in LDA. Its own record lists a doubt. The cell that is listed as the polar phase is strongly distorted, and lies 28% of the way to the tetragonal phase.", "r²SCAN": 71.3, "PBEsol": 70.5}, {"member": "HfO2", "r²SCAN+rVV10": 69.7, "r²SCAN": 69.7, "PBEsol": 69.3, "LDA": 70.4}, {"member": "ZrO2", "note": "No value, as the polar phase distorted past our own limits for counting it as that phase, or changed its variant."}]}]}